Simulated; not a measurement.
{"formula": "Fr2NaBi", "space_group": "P6_3/mmc", "property": "orbital make-up of the electronic states", "method": {"name": "r²SCAN+rVV10, with Löwdin's projections of the states", "program": "our DFT code", "known_error": "In our tests on 61 crystals, our DFT code and VASP agreed within 0.05 eV on a centre and 1 point on a share nine times in ten, but another choice of orbitals often changes a share by 10 to 60% of itself, and typically moves a centre by 0.1 eV, or by 0.3 for an early metal's d and 0.7 for a metal's p."}, "notes": ["Our DFT code projects the states on free atoms' orbitals, made orthogonal by Löwdin's method, and our own script averages over energy, so counts and shares are approximate.", "A shell's centre is the mean energy of the middle 80% of its filled states, over all its element's atoms, and its marks are the means around their 10% and 90% points. Its count includes its share of the bonds, so a formally empty shell has one too.", "Energies are from the valence-band top, and states are counted down to −17 eV. A shell may have gaps between its marks, so its centre is a mean and needn't be a level. Weight in a distant band can pull a mark far out, and the centre too.", "The shares of the highest filled and the lowest empty state are means over any states that are degenerate with them. Those within 0.3 eV can differ, since a flatter band nearby can outweigh that state.", "These states are calculated without spin–orbit coupling, which would split Bi 6p, and could mix or swap the make-up of the band edges.", "The remaining notes are on the crystal's structure and ground state.", "Nearly all the compounds of Fr from which the hull is built are copies of like elements' compounds, so a missing competing phase is likelier than usual.", "Without spin–orbit coupling, the gap in r²SCAN+rVV10 of a compound of Pb, Bi or Po can be far wider than the real one, as it is in PbTe and Bi₂Te₃.", "With spin–orbit coupling a gap in r²SCAN+rVV10 is usually too narrow, so it needn't be nearer the real one than the gap without."], "caution": "Some of these results are doubtful; see the notes after them.", "values": {"filled_shells": {"Bi 6s": {"electrons_per_atom": 1.9, "centre_eV": -9.11, "lower_mark_eV": -9.7, "upper_mark_eV": -8.1}, "Bi 6p": {"electrons_per_atom": 4.6, "centre_eV": -0.4, "lower_mark_eV": -1.0, "upper_mark_eV": -0.1}}, "shares_within_0.3_eV_of_the_valence_band_top_percent": {"Bi 6p": 88, "the rest": 12}, "shares_within_0.3_eV_of_the_conduction_band_bottom_percent": {"Bi 6s": 14, "Bi 6p": 14, "the rest": 72}, "shares_of_the_highest_filled_state_percent": {"Bi 6p": 91, "the rest": 9}, "shares_of_the_lowest_empty_state_percent": {"Bi 6s": 17, "the rest": 83}}, "structure": {"cell": {"a": 5.879, "c": 13.107}, "sites": [["Fr", "4f", "1/3", "2/3", 0.588], ["Na", "2b", 0, 0, 0.25], ["Bi", "2c", "1/3", "2/3", 0.25]], "relaxed_in": "r²SCAN+rVV10", "starting_structure": "a guess, made by putting other elements into another crystal's structure, with its cell estimated from like compounds, by learned potentials and a fit to DFT's volumes"}, "ground_state": {"method": "r²SCAN+rVV10", "program": "our DFT code", "energy_above_hull_meV_per_atom": 1, "magnetic_order": "none"}, "notes_on_the_results": {"notes": ["At the conduction-band bottom the band is so light that few k-points lie near it, so the shares within 0.3 eV of it may be off by 10 points.", "The rest of the states lies in shells that aren't named, such as most elements' outer s, or in no orbital, as between the atoms. At the conduction-band bottom it is so large that the named shells are a poor description. Most metals' empty p shells aren't projected on, so their neighbours' counts and shares take in part of that weight.", "The remaining notes are on the crystal's structure and ground state.", "Spin–orbit coupling takes the ground state's density of states at the Fermi level from 0.00 to 0.08 per eV per atom."]}, "run_times": {"this_property": ["Our DFT code, r²SCAN+rVV10 single point with density of states (8 atoms, 108 k-points, 605-point k-mesh for the density of states): 23 s on 16 vCPUs (Intel Xeon)."]}}